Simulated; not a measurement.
{"film": "amorphous In–Ga–Zn oxide (In:Ga:Zn = 10:1:1)", "defect": "one added H", "series": "Added H atoms in amorphous In–Ga–Zn oxide (In:Ga:Zn = 10:1:1), from site to site", "method": "Plane-wave PAW DFT in our DFT code, at the one k-point (¼, ¼, ¼) and at the film's own fixed lattice. r²SCAN found the structures, with the middle of a smooth cutoff at 330 eV in the searches and then at 540 eV. HSE06, DD-PBE0 and HISS are single points at those structures, at 510 eV. DD-PBE0 has 1/ε∞ = 0.25 of exact exchange, by the film's calculated ε∞, and HISS is a double range-separated hybrid. An even number of electrons was relaxed without spin, and then tested for a lower magnetic state in r²SCAN, but in the hybrids only at saddles with a narrow gap. \"HSE06, relaxed\" is no single point, but has each structure converged again in HSE06. At each charge DFT relaxed starting structures about the site, and for a full shell that stayed there a learned potential proposed more. The lowest form at the site was taken, which needn't be the lowest in the cell. Where hops were searched, it then settled, step by step, into any lower minimum that it reaches with its electrons kept, either over less than 0.2 eV or, if that minimum is no hop away, by a way no higher than its lowest hop. Values are for the settled form unless they say otherwise. H was searched throughout one sphere, of radius 3.5 Å about an O, so its forms lie at different places. At +1 it's a hydroxyl. At −1 it was searched as H⁻ on metal, and separately as a hydroxyl beside two electrons that metals trap within 4.2 Å of the H, and a level takes the lower of those in each method unless it says otherwise. That second search mostly began by drawing two metals together as the O between them made way. It had no learned potential, hops or settling, so how fast its form arises is unknown, and charge 0 wasn't started from it. A hop moves an O or H by over 1.5 Å to another site, or changes what an H is bonded to. It keeps any trapped electrons at every minimum and saddle on its way, and in r²SCAN has a barrier back of at least 0.15 eV. Its barrier is r²SCAN's highest saddle over the start, with no zero-point energy or correction for images. Where it has several, those within 0.1 eV of that one were tested too, and some lower ones, as where its prefactor is large. Its rate adds the waiting time over any of them that lengthens the wait by a quarter or more in some method. An untested one may still be the slowest. A rate is along that one way, and counts no time in any minimum but the start. A hop's end may fall further. A single hop may be undone, so these aren't the activation energies of diffusion. Climbing-image nudged elastic bands (NEBs) ran towards the likeliest neighbouring minima. A saddle was sought at each hump, and any that converged was relaxed down both sides, until saddles, or NEBs with no hump, joined the two ends, or a few rounds had run. The lowest hops found are given, with each sort of end in turn. Rates are from harmonic transition-state theory with quantum modes and no thermal expansion, times Skodje and Truhlar's tunnelling factor for a parabolic barrier. A prefactor is one saddle's rate divided by exp(−barrier/kT), so it includes the zero-point energy, which the barrier leaves out. Every method's rate has r²SCAN's prefactor, in which any other mode within 15 cm⁻¹ of zero counts as 15. The modes are the whole cell's, at the lower cutoff. Structures and charges are r²SCAN's. In, Ga and Zn count as bonded to O within 2.65, 2.35 and 2.5 Å, and to H within 2.45, 2.2 and 2.25. A bond to O is broken or made if it passes that by 0.15 Å on both sides. Coordinates are in Å from the O, the vacant site, the H or the middle of two H.", "film's_making": "The film is modelled by 7 cubic, periodic and stoichiometric cells of 177 atoms, with no surface and no hydrogen of their own. A learned potential cooled each from a melt, at 30 K/ps from 1,900 to 700 K, at no pressure. Most compositions were cooled more slowly, but those like this one then tend to crystallise. 1 more of this film's cells was dropped for beginning to crystallise. r²SCAN relaxed the cells to zero pressure, though a cube keeps a shear stress of about 1 GPa, and aged them: it put a vacancy (neutral, and +2) or a proton at each O, or a hydride beside each metal atom, relaxed, undid that and relaxed again, and kept any form that was over 0.04 eV lower with no O–O or metal–metal bond. A wider search can still find lower ones. A sputtered or ALD film isn't made so, and its structure may differ.", "known_errors": "At 34 sites r²SCAN's search was repeated with twice the effort and another seed. Of their 50 lowest barriers, 37 stayed within 0.05 eV. The rest moved by a median of 24%, and three several-fold, mostly as the defect began in another form. At the full cutoff and with opposite finite differences, 12 hops' r²SCAN prefactors moved by 0.08 of a decade (root mean square; 20%), but the harmonic approximation itself wasn't tested. Converged again in cells eight times as large, in r²SCAN at the lower cutoff, 61 barriers moved by 0.10 eV (root mean square; 12% of their mean), and most where the defect rearranges the film widely. Nine more had saddles whose filled level lay over r²SCAN's conduction edge or within 0.3 eV of it, and at least four of those ionised. Even with their electrons kept at the defect, the nine fell by 25% on average (17% in HSE06 at those structures), and two by over 75%. At the same structures, 31 r²SCAN barriers differed in VASP by 0.05 eV (root mean square; 6%). Against the RPA at the same structures, 36 barriers of defects with H were on average 12% lower in r²SCAN, and 7 to 8% in HSE06 and DD-PBE0, while HISS's scattered by 12%. For 24 of bare vacancies, the root mean square difference was 5% in HSE06 and DD-PBE0, 10% in r²SCAN and 14% in HISS. ", "lab_check": "We found no measurement of single hops in a film, or of H⁻'s, so only H⁺'s long-range diffusion was tested. For H⁺ in crystalline In₂O₃, HSE06's diffusivity at 450 °C was 6 times the measured one, within our bar of 30 times, but its activation energy was 44% (0.21 eV) too high, which misses our bar of 25%. In amorphous InGaZnO₄, HSE06's diffusivity (a geometric mean of eight cells) was off from four measured ones by a factor of 12 (from the logarithms' root mean square), within the bar of 30, being about 12 times too low at 100 °C and 19 times too high at 400. Its activation energy was 54% (0.44 eV) over the slope through those four, which misses the bar of 25%, and the other methods' were 46 to 68% over. The search was widened after the first comparison, in which HSE06 had a factor of 14 and 61%. The four are from one study, by way of a later paper's figure, of films rich in H whose ratio we took to be 1:1:1, and don't lie on one line: deuterium's slope up to 200 °C is 0.89 eV, and H's from 300 °C is 1.29. In crystalline ZnO, where we set no bar as measured slopes disagree, HSE06's diffusivity at 300 °C was about 85 times two measured ones, which traps may lower. Models of films' anneals and transistors' drift that were built on like calculations have missed their tests against measurements.", "cell": {"atoms": "In60 Ga6 Zn6 O105", "side_Å": 13.31, "film's_density_g/cm³": 6.57}, "site": "cell 6, site 79, an O that was chosen at random, apart from its cell's others", "charges": [{"charge": "+1", "start": {"hydrogen_is": "a hydroxyl", "hydrogen": [{"nearest_O_Å": 0.97, "next_O_Å": 2.13, "between_those_O_Å": 2.79, "nearest_O's_metals": "In at 2.16 Å (6 O), In at 2.22 Å (5 O), In at 2.46 Å (6 O)", "Bader_charge_e": 0.58}]}, "search": "31 relaxations at neighbouring places, 42 NEBs and 50 saddles", "hops": [{"hop": "the proton moves to another O", "saddles_on_the_way": 3, "at_the_highest": "H turns on its O", "H_moves_Å": [3.9], "film's_change": {"furthest_move": "O by 0.60 Å", "move_over_0.5_Å": "2 O", "bonds_broken": "3 In–O", "bonds_made": "1 In–O"}, "saddle": {"its_unstable_mode_moves_most": "H", "hydrogen": [{"nearest_O_Å": 0.956, "next_O_Å": 2.16, "between_those_O_Å": 2.73, "nearest_O's_metals": "In at 2.09 Å (6 O), In at 2.11 Å (5 O)", "Bader_charge_e": 0.55}], "atoms_within_3.5_Å_of_the_moving_H_xyz": "H 0.00 0.00 0.00; O 0.80 0.10 0.51; O 0.20 -0.69 -2.03; In -0.49 -2.22 -0.77; O -1.33 1.96 0.86; In 0.89 2.12 1.09; O -1.55 -1.93 1.01; In 2.12 -1.29 1.35; In -2.44 1.24 -0.80; Ga 2.03 -0.66 -2.17; O 1.30 -2.95 0.05; O 2.58 2.11 -0.08", "imaginary_wavenumber_cm⁻¹": 700}, "end": {"hydrogen_is": "a hydroxyl", "hydrogen": [{"nearest_O_Å": 0.988, "next_O_Å": 1.7, "between_those_O_Å": 2.64, "nearest_O's_metals": "In at 2.08 Å (5 O), In at 2.13 Å (6 O)", "Bader_charge_e": 0.61}]}, "end_over_the_start_eV": {"r²SCAN": -0.19, "HSE06": -0.37, "DD-PBE0": -0.37, "HISS": -0.61, "HSE06, relaxed": -0.35}, "barrier_eV": {"r²SCAN": 0.61, "HSE06": 0.55, "DD-PBE0": 0.55, "HISS": 0.5, "HSE06, relaxed": 0.55}, "barrier's_range_across_methods": {"eV": 0.11, "percent_of_their_mean": 19}, "zero-point_change_eV": -0.01, "other_saddles_that_slow_it": [{"over_r²SCAN's_highest_eV": {"r²SCAN": -0.06, "HSE06": -0.08, "DD-PBE0": -0.08, "HISS": -0.11}, "imaginary_wavenumber_cm⁻¹": 146, "zero-point_change_eV": -0.01, "prefactor_THz": {"100 °C": 6.3, "250 °C": 5.3, "400 °C": 4.6}}], "rates": {"100 °C": {"prefactor_THz": 14.0, "log10_of_the_rate_per_second": {"r²SCAN": 4.8, "HSE06": 5.7, "DD-PBE0": 5.6, "HISS": 6.4, "HSE06, relaxed": 5.6}, "range_in_decades": 1.6, "H's_rate_over_D's": 1.6}, "250 °C": {"prefactor_THz": 13.0, "log10_of_the_rate_per_second": {"r²SCAN": 7.0, "HSE06": 7.7, "DD-PBE0": 7.6, "HISS": 8.2, "HSE06, relaxed": 7.6}, "range_in_decades": 1.2, "H's_rate_over_D's": 1.4}, "400 °C": {"prefactor_THz": 13.0, "log10_of_the_rate_per_second": {"r²SCAN": 8.2, "HSE06": 8.8, "DD-PBE0": 8.7, "HISS": 9.2, "HSE06, relaxed": 8.7}, "range_in_decades": 1.0, "H's_rate_over_D's": 1.3}}, "notes": ["Its rates, and H's over D's (in r²SCAN), count the other saddle given too, while the barrier and the prefactor beside them are those of r²SCAN's highest alone. A height over it is from single points at both saddles, as the search left them, with spin tested only at a narrow gap. Relaxed HSE06 takes HSE06's."]}, {"hop": "the proton moves to another O", "saddles_on_the_way": 2, "H_moves_Å": [1.36], "film's_change": {"furthest_move": "Ga by 1.24 Å", "move_over_0.5_Å": "1 Ga and 1 O", "bonds_broken": "1 In–O and 1 Ga–O", "bonds_made": "2 Ga–O"}, "saddle": {"its_unstable_mode_moves_most": "H", "hydrogen": [{"nearest_O_Å": 1.163, "next_O_Å": 1.31, "between_those_O_Å": 2.42, "nearest_O's_metals": "In at 2.09 Å (5 O), In at 2.28 Å (6 O), In at 2.28 Å (6 O)", "Bader_charge_e": 0.61}], "atoms_within_3.5_Å_of_the_moving_H_xyz": "H 0.00 0.00 0.00; O -0.82 -0.82 0.08; O 1.08 0.58 -0.44; In 0.29 -1.19 -1.88; In -0.45 -1.53 2.02; O 1.52 -0.74 2.12; In 2.69 -0.49 0.40; O -0.87 2.74 -0.19; In 1.27 2.67 0.01; O 1.90 -2.15 -0.98; O 0.86 2.17 2.10; O -1.53 0.10 2.85; In -1.81 1.98 -1.90; O 0.88 0.35 -3.15; In -2.84 -1.56 -0.69; O -1.73 -1.53 -2.38; In -1.25 2.29 2.18", "imaginary_wavenumber_cm⁻¹": 862}, "end": {"hydrogen_is": "a hydroxyl", "hydrogen": [{"nearest_O_Å": 0.97, "next_O_Å": 2.59, "between_those_O_Å": 3.54, "nearest_O's_metals": "In at 2.14 Å (5 O), In at 2.30 Å (5 O), In at 2.31 Å (6 O)", "Bader_charge_e": 0.57}]}, "end_over_the_start_eV": {"r²SCAN": 0.47, "HSE06": 0.5, "DD-PBE0": 0.5, "HISS": 0.51, "HSE06, relaxed": 0.52}, "barrier_eV": {"r²SCAN": 0.81, "HSE06": 0.86, "DD-PBE0": 0.87, "HISS": 0.94, "HSE06, relaxed": 0.86}, "barrier's_range_across_methods": {"eV": 0.13, "percent_of_their_mean": 14}, "zero-point_change_eV": -0.14, "other_saddles_that_slow_it": [{"over_r²SCAN's_highest_eV": {"r²SCAN": -0.18, "HSE06": -0.19, "DD-PBE0": -0.2, "HISS": -0.2}, "imaginary_wavenumber_cm⁻¹": 137, "zero-point_change_eV": -0.03, "prefactor_THz": {"100 °C": 9.7, "250 °C": 8.7, "400 °C": 8.2}}], "rates": {"100 °C": {"prefactor_THz": 2300.0, "log10_of_the_rate_per_second": {"r²SCAN": 4.1, "HSE06": 3.5, "DD-PBE0": 3.5, "HISS": 2.5, "HSE06, relaxed": 3.5}, "range_in_decades": 1.6, "H's_rate_over_D's": 3.1}, "250 °C": {"prefactor_THz": 610.0, "log10_of_the_rate_per_second": {"r²SCAN": 6.6, "HSE06": 6.2, "DD-PBE0": 6.2, "HISS": 5.5, "HSE06, relaxed": 6.2}, "range_in_decades": 1.1, "H's_rate_over_D's": 1.9}, "400 °C": {"prefactor_THz": 310.0, "log10_of_the_rate_per_second": {"r²SCAN": 8.0, "HSE06": 7.7, "DD-PBE0": 7.7, "HISS": 7.1, "HSE06, relaxed": 7.6}, "range_in_decades": 0.9, "H's_rate_over_D's": 1.6}}, "notes": ["Its rates, and H's over D's (in r²SCAN), count the other saddle given too, while the barrier and the prefactor beside them are those of r²SCAN's highest alone. A height over it is from single points at both saddles, as the search left them, with spin tested only at a narrow gap. Relaxed HSE06 takes HSE06's."]}, {"hop": "the proton moves to another O", "saddles_on_the_way": 2, "H_moves_Å": [1.71], "film's_change": {"furthest_move": "Ga by 1.23 Å", "move_over_0.5_Å": "1 Ga and 1 O", "bonds_broken": "1 Ga–O", "bonds_made": "2 In–O and 2 Ga–O"}, "saddle": {"its_unstable_mode_moves_most": "H", "hydrogen": [{"nearest_O_Å": 1.187, "next_O_Å": 1.26, "between_those_O_Å": 2.37, "nearest_O's_metals": "In at 2.16 Å (5 O), In at 2.18 Å (6 O), In at 2.18 Å (5 O)", "Bader_charge_e": 0.6}], "atoms_within_3.5_Å_of_the_moving_H_xyz": "H 0.00 0.00 0.00; O 0.37 -0.63 0.94; O 0.18 0.43 -1.18; In 1.96 -0.60 -0.54; O -0.09 2.07 1.28; In -1.47 -1.78 1.17; In 0.34 2.57 -0.83; O -1.82 -1.86 -0.82; In 1.16 0.69 2.46; In -0.68 -1.26 -2.51; O 1.05 -2.32 -1.81; O -2.47 -0.08 1.94; O -1.79 2.59 -1.03; In -2.21 2.14 1.33", "imaginary_wavenumber_cm⁻¹": 963}, "end": {"hydrogen_is": "a hydroxyl", "hydrogen": [{"nearest_O_Å": 1.006, "next_O_Å": 1.58, "between_those_O_Å": 2.52, "nearest_O's_metals": "In at 2.12 Å (5 O), In at 2.23 Å (5 O), In at 2.35 Å (7 O)", "Bader_charge_e": 0.62}]}, "end_over_the_start_eV": {"r²SCAN": 0.4, "HSE06": 0.38, "DD-PBE0": 0.39, "HISS": 0.4, "HSE06, relaxed": 0.39}, "barrier_eV": {"r²SCAN": 0.9, "HSE06": 0.99, "DD-PBE0": 1.0, "HISS": 1.14, "HSE06, relaxed": 1.0}, "barrier's_range_across_methods": {"eV": 0.24, "percent_of_their_mean": 24}, "zero-point_change_eV": -0.15, "rates": {"100 °C": {"prefactor_THz": 1600.0, "log10_of_the_rate_per_second": {"r²SCAN": 3.0, "HSE06": 1.8, "DD-PBE0": 1.7, "HISS": -0.2, "HSE06, relaxed": 1.6}, "range_in_decades": 3.2, "H's_rate_over_D's": 4.8}, "250 °C": {"prefactor_THz": 380.0, "log10_of_the_rate_per_second": {"r²SCAN": 5.9, "HSE06": 5.0, "DD-PBE0": 4.9, "HISS": 3.6, "HSE06, relaxed": 4.9}, "range_in_decades": 2.3, "H's_rate_over_D's": 3.0}, "400 °C": {"prefactor_THz": 190.0, "log10_of_the_rate_per_second": {"r²SCAN": 7.5, "HSE06": 6.8, "DD-PBE0": 6.8, "HISS": 5.8, "HSE06, relaxed": 6.8}, "range_in_decades": 1.8, "H's_rate_over_D's": 2.4}}}], "notes": ["The search also has a saddle that r²SCAN converged from a structure to which HSE06 had carried a higher one."]}, {"charge": "−1", "start": {"hydrogen_is": "H on metal", "hydrogen": [{"nearest_O_Å": 2.506, "its_metals": "In at 1.74 Å (4 O), In at 1.96 Å (6 O)", "Bader_charge_e": -0.4}]}, "search": "22 relaxations at neighbouring places, 12 NEBs and 15 saddles", "ionising": "It can give electrons to the conduction band, as it becomes a hydroxyl. In r²SCAN the lowest such way found has its top 0.63 eV over the start. That is only an upper bound, and has no rate, since the band lies well over its true edge at this k-point. That way is lower than any hop that was found at this charge, so in r²SCAN it would probably ionise first.", "hops": [{"hop": "H moves among the metals", "saddles_on_the_way": 2, "H_moves_Å": [4.89], "film's_change": {"furthest_move": "O by 0.88 Å", "move_over_0.5_Å": "2 O", "bonds_broken": "1 In–O"}, "saddle": {"its_unstable_mode_moves_most": "H", "hydrogen": [{"nearest_O_Å": 1.964, "its_metals": "In at 1.67 Å (4 O)", "Bader_charge_e": -0.2}], "atoms_within_3.5_Å_of_the_moving_H_xyz": "H 0.00 0.00 0.00; In 0.05 -1.00 1.33; O 0.47 0.06 -1.91; O -1.32 1.91 0.32; O 2.28 -0.94 0.93; In -0.69 1.93 -1.66; In 2.37 -0.29 -1.14; O -2.46 -0.85 0.75; O 2.57 1.56 -0.14; In -0.79 -0.90 -3.18; O -0.44 -0.60 3.32; In -0.24 2.89 1.79; In -2.93 1.08 1.52", "imaginary_wavenumber_cm⁻¹": 327}, "end": {"hydrogen_is": "H on metal", "hydrogen": [{"nearest_O_Å": 2.352, "its_metals": "In at 1.76 Å (5 O), In at 2.13 Å (5 O)", "Bader_charge_e": -0.41}]}, "end_over_the_start_eV": {"r²SCAN": 0.91, "HSE06": 0.84, "DD-PBE0": 0.84, "HISS": 0.81, "HSE06, relaxed": 0.82}, "barrier_eV": {"r²SCAN": 1.31, "HSE06": 1.1, "DD-PBE0": 1.1, "HISS": 0.97, "HSE06, relaxed": 1.09}, "barrier's_range_across_methods": {"eV": 0.34, "percent_of_their_mean": 30}, "zero-point_change_eV": 0.03, "rates": {"100 °C": {"prefactor_THz": 1.4, "log10_of_the_rate_per_second": {"r²SCAN": -5.5, "HSE06": -2.7, "DD-PBE0": -2.8, "HISS": -0.9, "HSE06, relaxed": -2.6}, "range_in_decades": 4.6, "H's_rate_over_D's": 1.5}, "250 °C": {"prefactor_THz": 1.7, "log10_of_the_rate_per_second": {"r²SCAN": -0.4, "HSE06": 1.6, "DD-PBE0": 1.6, "HISS": 2.9, "HSE06, relaxed": 1.7}, "range_in_decades": 3.3, "H's_rate_over_D's": 1.4}, "400 °C": {"prefactor_THz": 1.8, "log10_of_the_rate_per_second": {"r²SCAN": 2.5, "HSE06": 4.0, "DD-PBE0": 4.0, "HISS": 5.0, "HSE06, relaxed": 4.1}, "range_in_decades": 2.5, "H's_rate_over_D's": 1.4}}}]}], "note_on_the_runs": "A run of rough relaxations has up to four, with the time of all and the steps of the longest.", "run_times": ["rough r²SCAN relaxations of a search, in our DFT code, 14 runs (178 atoms): 138 to 647 s each on 8 vCPUs (AMD EPYC, Intel Xeon).", "rough r²SCAN bands, with their saddles and descents, in our DFT code, 54 runs (178 atoms): 98 to 2,634 s each on 8 vCPUs (AMD EPYC, AMD EPYC 9755, Intel Xeon).", "r²SCAN saddle search and single point, in our DFT code, 6 runs (178 atoms): 263 to 879 s each on 8 vCPUs (AMD EPYC, AMD EPYC 9755, Intel Xeon).", "HSE06 saddle search and single point, in our DFT code, 3 runs (178 atoms): 35 to 70 s each on one H100.", "a rough r²SCAN saddle and its descents, in our DFT code (178 atoms): 3,180 s on 4 vCPUs (Intel Xeon).", "single points in HSE06, DD-PBE0, HISS, with the search for lower states, in our DFT code, 3 runs (178 atoms): 41 to 50 s each on one H100.", "r²SCAN relaxation and single point, in our DFT code, 4 runs (178 atoms): 224 to 553 s each on 8 vCPUs (AMD EPYC, Intel Xeon).", "single points in HSE06, DD-PBE0, HISS, with the search for lower states, in our DFT code, 5 runs (178 atoms): 807 to 5,287 s each on 16 vCPUs (AMD EPYC, Intel Xeon).", "HSE06 relaxation and single point, in our DFT code, 3 runs (178 atoms): 456 to 2,275 s each on 16 vCPUs (AMD EPYC, Intel Xeon).", "the whole cell's rough r²SCAN force constants, by finite differences, in our DFT code, 5 runs (178 atoms): 12,911 to 18,603 s each on 4 vCPUs (AMD EPYC).", "the whole cell's rough r²SCAN force constants, by finite differences, in our DFT code, 4 runs (178 atoms): 223 to 264 s each on one H100.", "HSE06 saddle search and single point, in our DFT code, 2 runs (178 atoms): 1,240 to 5,560 s each on 16 vCPUs (AMD EPYC, Intel Xeon).", "HSE06 relaxation and single point, in our DFT code (178 atoms): 29 s on one H100.", "single points in r²SCAN, HSE06, DD-PBE0, HISS, with the search for lower states, in our DFT code, 5 runs (178 atoms): 42 to 50 s each on one H100."]}